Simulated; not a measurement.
{"formula": "InGa2CrS6", "space_group": "C2/c", "property": "electric field gradients and quadrupole couplings", "method": {"name": "r²SCAN", "program": "dft", "known_error": "In our tests on 74 crystals, none a known magnet or with a U, 83 quadrupole couplings lay typically 10% from the measured ones, but small ones can be far off, and in four salts with nearly degenerate d orbitals Fe's Mössbauer splittings were mostly 1.6 to 3 times too large."}, "notes": ["The gradients are for atoms at rest. Vzz is the tensor's principal value of largest size. A coupling is the size of eQVzz/h, for the isotope's tabulated quadrupole moment Q (Stone, IAEA, INDC(NDS)-0833, 2021). A site's number counts its element's sites in the structure's order.", "Spin–orbit coupling is left out, which can move the gradients at and beside In. In our tests it moved some heavy elements' by next to nothing, and Bi's in Bi₂Se₃ by over half.", "The gradients are those of the magnetic state, whose order, uneven filling of the orbitals or slight distortion can give a site a gradient or an asymmetry that the structure's symmetry forbids. Where it makes a site's atoms differ, the largest is given. An NQR line leaves out the hyperfine field of that order, which would split it.", "The remaining notes are on the crystal's structure and ground state.", "r²SCAN can choose the wrong magnetic order, or give one to a crystal that really has none."], "caution": "Some of these results are doubtful; see the notes after them.", "structure": {"cell": {"a": 11.912, "b": 10.943, "c": 6.369, "beta": 101.62}, "sites": [["In", "4e", 0, 0.2309, 0.25], ["Ga", "8f", 0.191, 0.0947, 0.8001], ["Cr", "4e", 0, 0.5887, 0.25], ["S", "8f", 0.1086, 0.4201, 0.1161], ["S", "8f", 0.1262, 0.2677, 0.6232], ["S", "8f", 0.132, 0.0765, 0.1128]], "relaxed_in": "r²SCAN", "starting_structure": "a calculated one from the Alexandria database"}, "values": {"sites": {"In": {"Vzz_1e21_V_per_m2": -6.2, "asymmetry": 0.03, "isotope": "115In", "quadrupole_coupling_size_MHz": 116, "highest_NQR_line_MHz": 19.3}, "Ga": {"Vzz_1e21_V_per_m2": -3.07, "asymmetry": 0.95, "Vzz_axis": "towards a neighbouring S", "isotope": "69Ga", "quadrupole_coupling_size_MHz": 12.7, "highest_NQR_line_MHz": 7.24}, "Cr": {"Vzz_1e21_V_per_m2": -0.48, "asymmetry": 0.59, "isotope": "53Cr", "quadrupole_coupling_size_MHz": 1.75, "highest_NQR_line_MHz": 0.924}, "S1": {"Vzz_1e21_V_per_m2": 5.94, "asymmetry": 0.39, "isotope": "33S", "quadrupole_coupling_size_MHz": 9.97, "highest_NQR_line_MHz": 5.11}, "S2": {"Vzz_1e21_V_per_m2": -11.0, "asymmetry": 0.71, "isotope": "33S", "quadrupole_coupling_size_MHz": 18.5, "highest_NQR_line_MHz": 9.98}, "S3": {"Vzz_1e21_V_per_m2": -16.1, "asymmetry": 0.15, "isotope": "33S", "quadrupole_coupling_size_MHz": 27.0, "highest_NQR_line_MHz": 13.5}}}, "ground_state": {"method": "r²SCAN", "program": "dft", "energy_above_hull_meV_per_atom": 48, "magnetic_order": "antiferromagnetic"}, "notes_on_the_results": {"notes": ["By Löwdin's projections, Ga's p orbital along the axis of Vzz holds 0.57 electrons, and the two across it 0.54 each on average. These counts move charge from anions to cations, so they compare only between sites with like neighbours, and to about 0.03 electron. In our tests an imbalance of under 0.2 electron followed the gradient poorly.", "Where the asymmetry is near 1, Vzz's sign and axis say little.", "The remaining notes are on the crystal's structure and ground state.", "Without a U, the gap in r²SCAN of a compound with moments on an open d shell can be several times too narrow."]}, "run_times": {"this_property": ["r²SCAN single point with electric field gradients (40 atoms, 48 k-points, spin-polarised): 1.9 min on 16 vCPUs (AMD EPYC).", "r²SCAN single point (40 atoms, 48 k-points, spin-polarised): 2.0 min on 16 vCPUs (AMD EPYC).", "Together these used 61 vCPU-minutes."]}}